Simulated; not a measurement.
{"formula": "LaAuIn", "space_group": "P-62m", "property": "pair of antisites", "of": {"defect": "Au and In on each other's sites", "charge": 0}, "method": {"name": "r²SCAN supercell, relaxed in a fixed cell", "program": "dft", "known_error": "It wasn't checked against measurement; in our tests larger cells changed it by up to 0.52 eV, and may change it by more where the two atoms aren't neighbours or leave their sites."}, "notes": ["Two nearby atoms of unlike elements, from among Au, In and La, were exchanged in a supercell of 54 atoms that repeats every 11.6 Å, and all atoms were relaxed in the fixed cell.", "An element's sites are numbered in the order in which the structure lists them.", "The values leave out spin–orbit coupling."], "caution": "The crystal's structure or ground state is in some doubt; see the notes after the results.", "structure": {"cell": {"a": 7.835, "c": 4.305}, "sites": [["La", "3f", 0.4143, 0, 0], ["Au", "1a", 0, 0, 0], ["Au", "2d", "1/3", "2/3", 0.5], ["In", "3g", 0.7546, 0, 0.5]], "relaxed_in": "r²SCAN", "starting_structure": "a measured one from the Crystallography Open Database"}, "values": {"energy_to_exchange_two_nearby_atoms_eV": 0.86}, "ground_state": {"method": "r²SCAN", "program": "dft", "energy_above_hull_meV_per_atom": 0, "magnetic_order": "none"}, "notes_on_the_results": {"notes": ["The cheapest pair that stays exchanged is Au1–In (2.89 Å), whose exchange takes 0.86 eV.", "The mean distance to the atoms that were nearest to each site goes from 2.89 to 2.98 Å with In on Au1's site (5 In and 1 Au) and from 2.95 to 2.99 Å with Au on In's site (1 In and 3 Au).", "A learned potential (PET-OMat) gave DFT its first guesses, and found no other low minimum by pushing the atoms around this pair, leaving aside any in which it goes back. Also relaxed: Au2–In (3.02 Å), 0.09 eV higher; Au1–La (3.25 Å), 2.22 eV higher; Au1–La (4.59 Å) from a pushed guess, 3.65 eV higher; Au1–La (4.59 Å) from its first guess, 3.74 eV higher; Au2–La (6.79 Å), 4.45 eV higher; Au2–La (5.97 Å), 4.48 eV higher. Part of that comparison is only on the relaxation's coarser k-points. Au2–La (3.19 Å) doesn't count, since on relaxing one of the two atoms goes back to its own site. Further pairs were relaxed only with that potential, which puts In–La (3.43 Å) and In–La (3.55 Å) higher, though it can misrank them.", "The remaining notes are on the crystal's structure and ground state.", "Learned potentials relaxed some other structures of this formula and put them higher, and DFT didn't calculate them, so one may still be lower."]}, "run_times": {"this_property": ["The learned potential PET-OMat, relaxations of a supercell with an antisite pair, 2 runs (54 atoms): 46 s (6 defect positions) and 55 s (3 defect positions) on 16 vCPUs (AMD EPYC).", "r²SCAN relaxation in a fixed cell, 12 runs (54 atoms, 3×3×3 k-mesh): from 66 s (4 steps) to 7.7 min (16 steps) on 16 vCPUs (AMD EPYC), summing to 47 min.", "r²SCAN single point, 2 runs (9 atoms): 23 s (162 k-points) and 59 s (750 k-points) on 4 vCPUs (AMD EPYC).", "r²SCAN single point, 4 runs (54 atoms, 5×5×5 k-mesh): 3.3 to 6.7 min each on 16 vCPUs (AMD EPYC), summing to 20 min.", "Together these used 18 vCPU-hours.", "Its runs, timed or not, include those on the perfect crystal."]}}